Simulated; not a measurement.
{"step": "Ta(CH3O)3(NH3)* → Ta(CH3O)3* + NH3*", "face": "ε-TaN(10-11)", "about": "Part of a network of reactions for the thermal atomic layer deposition of TaN on itself. The slab was cut from the crystal at rev-vdW-DF2's lattice (a = 5.210, c = 2.913 Å), and is 9.2 Å thick, with its lowest 58% of atoms held and N outermost. In rev-vdW-DF2 it had the lowest surface energy of 12 endings with the film's own formula, of 4 low-index faces that aren't polar, each in its smallest cell. In rev-vdW-DF2's tests of this slab with Cl, CO and an adatom, a finer k-mesh than the energies' moved an energy of adsorption by up to 0.02 eV (0.7%), a wider cell (where the site was the same) by 0.006 eV (0.3%), and more held layers by 0.03 eV (1.1%), where the percentages are of those energies' mean size. Vibrations are taken on a rigid slab, so by the reduced mass the stretch of a bond to one of its N, other than H's, can be a quarter or more too low. The film is taken to be this form of the crystal, though it may grow in another, or be amorphous.", "method": "Plane-wave PAW DFT in our DFT code. rev-vdW-DF2 made the structures and vibrations, from starts that learned potentials proposed, and r²SCAN+rVV10, optB88-vdW and RPBE are single points on those structures. optB88-vdW is close kin to rev-vdW-DF2, so their agreement shows little, and RPBE has no dispersion, so it binds large fragments too weakly. A star marks what is adsorbed. Each fragment is alone in its cell on a clean face, where a film that grows is crowded and rough. Energies are electronic, with no zero-point energy unless they say so. The slab is Ta48N48, with its lowest 56 atoms held, in a cell of 1.12 nm² by 27.5 Å, with a dipole correction. Its k-mesh is 2×2 shifted for structures and 3×3 shifted for energies, which are extrapolated from a Gaussian smearing of 0.2 eV. Each energy had a search for lower electronic states. rev-vdW-DF2's also tested for a magnet, and the other methods have spin only where it found one. Wavenumbers are with the slab held still, so by the reduced mass the stretch of a bond to one of its atoms is too low, by up to about half where that atom is much the lighter. Reactants and products are each at their lowest found, and apart, from runs that aren't among those timed here. Atoms count as bonded within 1.22 times the sum of their covalent radii plus 0.1 Å, and hollows of different stacking aren't told apart.", "search": "The learned potential PET-MAD began 18 scans and 40 guesses with the bonds half made, and refined the lowest, which it also tried at 24 other places. Another learned potential climbed from 32 copies of the lowest tops. DFT tried 4 of the lowest paths, and a lower one may exist. Moves between sites and conformers are taken to be faster than the step. One calculator jumped between all these structures, which is the likely cause of any warning on its trajectory's energy.", "known_errors": ["Against 15 barriers of small molecules on Ru, Rh, Ir and NiAl, derived from measurements (three are those of functionals that match molecular beams, one of them RPBE), the mean absolute error was 0.41 eV (46% of the mean size) in rev-vdW-DF2, 0.50 (55%) in r²SCAN+rVV10, 0.35 (39%) in optB88-vdW and 0.16 (18%) in RPBE. On average rev-vdW-DF2 put the 7 from the gas 0.56 eV (77%) too low, the 5 splittings on the surface 0.29 eV (31%) too low and the 3 recombinations 0.28 eV (22%) too high. In rev-vdW-DF2, 29 differences between them of over 0.2 eV (0.87 on average) were 58% off, and 86% had the right sign. So rev-vdW-DF2 missed our pass mark (0.2 eV and 25%, with differences under 50% off and 85% right in sign). RPBE met it. Trends between faces are barely tested. No measured case had a halogen, a precursor or a large ligand, or was on Mo or a silicide.", "In all 26 whole reactions that were checked against tabulated enthalpies (of metal halides, carbonyls and RuO₄), all four methods put the way from the gaseous precursor to the film too far uphill, by a mean 1.6 to 1.9 eV a molecule (47% to 57% of the mean size). Their spread doesn't show this error, and how it's shared among the steps is unknown.", "A random 162 steps were searched again on PET-MAD alone, about three times as hard and from another seed. In rev-vdW-DF2 its top was over 0.1 eV lower (about 14% of a typical barrier) in 24, and that much higher in 11. Only 10 of the lower ones were converged saddles that lead to the products, and those were at most 0.5 eV lower.", "As a test of the program alone, VASP made r²SCAN+rVV10 single points on the same structures for 1099 steps of smaller fragments without spin. Its barriers differed from our DFT code's by a mean 0.004 eV (0.6% of their mean size), and by at most 0.03."], "outcome": "The top is a saddle that was converged on DFT's forces, with a negative curvature along its mode. DFT relaxations from its two sides gave the structures before and after it. Those could stop at 0.05 eV/Å, so either may be a shelf and no true minimum.", "reaction_energy_eV": {"rev-vdW-DF2": -0.73, "r²SCAN+rVV10": -0.74, "optB88-vdW": -0.74, "RPBE": -1.14, "range": "0.41 eV, 49% of their mean size (0.01 eV without RPBE)", "signs": "agree"}, "in_rev-vdW-DF2": {"apart": {"Ta(CH3O)3(NH3)*": "Ta to 1 N and 4 Ta; O to 1 Ta (×3)", "Ta(CH3O)3*": "Ta to 1 N and 4 Ta; O to 1 Ta (×2)", "NH3*": "N to 1 Ta"}, "along_the_path": {"before": {"eV_against_the_top_on_the_structures_mesh": -0.95, "parting_Ta1–N17_Å": 2.27, "bonded": "Ta to 1 N and 4 Ta; O to 1 Ta (×3)"}, "top": {"eV_against_the_top_on_the_structures_mesh": 0.0, "parting_Ta1–N17_Å": 3.1, "bonded": "Ta to 1 N and 4 Ta; O to 1 Ta (×3)"}, "after": {"eV_against_the_top_on_the_structures_mesh": -0.96, "parting_Ta1–N17_Å": 4.44, "bonded": "Ta to 1 N and 4 Ta; O to 1 Ta (×3); N to 1 Ta"}}, "at_the_top": {"bonds_to_the_slab_Å": {"Ta1–N(s)": [2.24], "Ta1–Ta(s)": [2.75, 2.99, 3.03, 3.14], "O6–Ta(s)": [2.1], "O11–Ta(s)": [2.14], "O16–Ta(s)": [2.15]}, "own_bonds_Å": {"Ta1–O6": 2.15, "C2–O6": 1.44, "Ta1–O11": 2.06, "C7–O11": 1.43, "Ta1–O16": 2.07, "C12–O16": 1.44}, "bader_charge_e": -0.56, "bader_charges_e": {"Ta1": 1.36, "C2": 0.47, "O6": -1.16, "C7": 0.5, "O11": -1.16, "C12": 0.46, "O16": -1.19, "N17": -1.15}, "work_function_eV": {"clean": 4.28, "with_it": 2.97}, "d_band_centre_of_the_bonded_atoms_when_clean_eV": 0.9, "largest_move_of_a_slab_atom_Å": 0.21, "structure_Å": "Ta1 0.00 0.00 1.22; C2 -1.58 -2.56 2.36; H3 -2.55 -2.41 1.87; H4 -1.41 -3.64 2.51; H5 -1.57 -2.05 3.34; O6 -0.50 -2.06 1.56; C7 -2.76 0.58 2.53; H8 -3.74 0.08 2.61; H9 -2.92 1.66 2.38; H10 -2.18 0.41 3.46; O11 -2.04 0.03 1.43; C12 0.21 2.84 2.75; H13 1.03 3.52 2.48; H14 0.50 2.20 3.59; H15 -0.68 3.43 3.04; O16 -0.13 2.03 1.61; N17 2.95 0.40 2.08; H18 2.60 -0.30 1.41; H19 2.80 0.17 3.06; H20 2.74 1.37 1.84; Ta(s) 1.05 0.16 -1.32; Ta(s) -2.34 0.15 -0.69; Ta(s) -0.23 -2.44 -0.49; Ta(s) -0.19 2.67 -0.44; N(s) 1.45 -1.33 0.14"}}, "run_times": ["a search for a fragment's poses with the learned potential PET-MAD (116 atoms): 1,242 s on 16 vCPUs (AMD EPYC).", "a search for a step's saddles with the learned potential PET-MAD (116 atoms): 1,454 s on 16 vCPUs (Intel Xeon).", "rev-vdW-DF2 search for a saddle and its ends in our DFT code, with the learned potential PET-MAD choosing the steps, 2 runs (116 atoms): 3,840 to 5,322 s each on 16 vCPUs (AMD EPYC, Intel Xeon).", "rev-vdW-DF2 relaxation of a slab in our DFT code (96 atoms): 72 s on 16 vCPUs (AMD EPYC).", "rev-vdW-DF2 single point on a slab in our DFT code, with a search for lower electronic states, 3 runs (96 to 116 atoms): 88 to 885 s each on 16 vCPUs (AMD EPYC, Intel Xeon).", "r²SCAN+rVV10 single point on a slab in our DFT code, with a search for lower electronic states, 2 runs (96 to 116 atoms): 280 to 446 s each on 16 vCPUs (AMD EPYC, Intel Xeon).", "optB88-vdW single point on a slab in our DFT code, with a search for lower electronic states, 2 runs (96 to 116 atoms): 127 to 174 s each on 16 vCPUs (AMD EPYC, Intel Xeon).", "RPBE single point on a slab in our DFT code, with a search for lower electronic states, 2 runs (96 to 116 atoms): 103 to 190 s each on 16 vCPUs (Intel Xeon).", "searches for saddles and their ends with a learned potential, and not DFT (116 atoms): 66 s on one shared H100.", "rev-vdW-DF2 force constants of an adsorbate by finite differences in our DFT code, 4 runs (116 atoms): 1,189 to 1,395 s each on 16 vCPUs (AMD EPYC, Intel Xeon)."]}